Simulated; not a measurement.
{"formula": "Ba2Mg4AgGe3", "space_group": "P-4m2", "property": "orbital make-up of the electronic states", "method": {"name": "r²SCAN, with Löwdin's projections of the states", "program": "our DFT code", "known_error": "In our tests on 61 crystals, our DFT code and VASP agreed within 0.05 eV on a centre and 1 point on a share nine times in ten, but another choice of orbitals often changes a share by 10 to 60% of itself, and typically moves a centre by 0.1 eV, or by 0.3 for an early metal's d and 0.7 for a metal's p."}, "notes": ["Our DFT code projects the states on free atoms' orbitals, made orthogonal by Löwdin's method, and our own script averages over energy, so counts and shares are approximate.", "A shell's centre is the mean energy of the middle 80% of its filled states, over all its element's atoms, and its marks are the means around their 10% and 90% points. Its count includes its share of the bonds, so a formally empty shell has one too.", "Energies are from the Fermi level, and states are counted down to −12 eV, or −17 for Ba 5p, Ge 4s and Ge 4p. A shell may have gaps between its marks, so its centre is a mean and needn't be a level. Weight in a distant band can pull a mark far out, and the centre too.", "Densities of states are of both spins, and are converged to about 5%, except beside narrow peaks and in dips. Those at the Fermi level are averaged over about 0.1 eV, so beside a steep edge they take in its tail.", "The rest of the states lies in shells that aren't named, such as most elements' outer s, or in no orbital, as between the atoms. Most metals' empty p shells aren't projected on, so their neighbours' counts and shares take in part of that weight.", "The empty d shell of Ba is projected on for the shares, and not for the counts.", "The d shell of Ba is wide enough to take in part of the neighbours' states, so its weight at the Fermi level can be too high.", "These states are calculated without spin–orbit coupling, which would split Ba 5p."], "values": {"filled_shells": {"Ba 5p": {"electrons_per_atom": 6.0, "centre_eV": -13.83, "lower_mark_eV": -13.9, "upper_mark_eV": -13.6}, "Ag 4d": {"electrons_per_atom": 9.9, "centre_eV": -5.44, "lower_mark_eV": -5.6, "upper_mark_eV": -5.1}, "Ge 4s": {"electrons_per_atom": 1.7, "centre_eV": -8.14, "lower_mark_eV": -8.8, "upper_mark_eV": -5.1}, "Ge 4p": {"electrons_per_atom": 4.3, "centre_eV": -1.83, "lower_mark_eV": -3.8, "upper_mark_eV": -0.6}}, "states_at_the_fermi_level_per_eV_per_atom": 0.2, "mean_states_per_eV_per_atom_in_ranges_from_the_fermi_level": {"−1.5 to 0 eV": 0.52, "−0.3 to 0 eV": 0.2, "0 to 0.3 eV": 0.38, "0 to 1.5 eV": 0.26}, "shares_at_the_fermi_level_percent": {"Ge 4p": 50, "Ba 5d": 22, "Ge 4s": 2, "Ag 4d": 1, "the rest": 26}, "states_at_the_fermi_level_per_eV_per_atom_of_its_element": {"Ba 5d": 0.23, "Ag 4d": 0.017, "Ge 4s": 0.012, "Ge 4p": 0.34}}, "structure": {"cell": {"a": 4.776, "c": 11.002}, "sites": [["Ba", "2g", 0, 0.5, 0.2534], ["Mg", "1a", 0, 0, 0], ["Mg", "1b", 0.5, 0.5, 0], ["Mg", "2g", 0, 0.5, 0.6218], ["Ag", "1c", 0.5, 0.5, 0.5], ["Ge", "1d", 0, 0, 0.5], ["Ge", "2g", 0, 0.5, 0.8656]], "relaxed_in": "r²SCAN", "starting_structure": "a calculated one from the Alexandria database"}, "ground_state": {"method": "r²SCAN", "program": "our DFT code", "energy_above_hull_meV_per_atom": 50, "magnetic_order": "none"}, "repeats": [{"of": "the analysis of the shells", "report": ["Our own script projected VASP's r²SCAN states of our DFT code's structure on free atoms' orbitals, made orthogonal by Löwdin's method, so counts and shares are approximate.", "Filled states per atom, of the shells that this analysis covers, with their centre, and in brackets their mean energies around the 10% and the 90% mark: Ba 5p, 6.0 electrons at −13.82 eV (−13.91 to −13.60); Ag 4d, 9.9 electrons at −5.45 eV (−5.62 to −5.09); Ge 4s, 1.7 electrons at −8.13 eV (−8.75 to −5.05); Ge 4p, 4.3 electrons at −1.84 eV (−3.81 to −0.59).", "Energies are from the Fermi level, and states are counted down to −12 eV, or −17 for Ba 5p, Ge 4s and Ge 4p. A shell may have gaps between its marks, and a little weight in a distant band can pull either one far out."]}, {"of": "the analysis of the Fermi level", "report": ["Our own script projected VASP's r²SCAN states of our DFT code's structure on free atoms' orbitals, made orthogonal by Löwdin's method, so counts and shares are approximate.", "States at the Fermi level, per eV and per atom of each element: Ba 5d 0.232, Ag 4d 0.017, Ge 4s 0.013 and Ge 4p 0.344. So the states there are 22% Ba 5d, 1% Ag 4d, 2% Ge 4s, 50% Ge 4p and 25% in other orbitals. The d shell of Ba is wide enough to take in part of its neighbours' states, so its share can be too high.", "All the states, of both spins, per eV and atom: 0.208 at the Fermi level. Below it they average 0.206 over 0.3 eV and 0.519 over 1.5 eV, and above it 0.382 and 0.255.", "Within 1.5 eV of the Fermi level, and averaged over about 0.1 eV, that density is highest (0.87) at −1.40 eV, and stays above half of that from −1.98 to −0.78 eV, which reaches beyond those 1.5 eV. It is lowest (0.023) at +1.05 eV."]}], "notes_on_the_results": {"notes": ["Within 1.5 eV of the Fermi level the density of states, per eV and atom and averaged over about 0.1 eV, is highest (0.86) at −1.40 eV. It stays above half of that from −1.98 to −0.78 eV, which reaches beyond those 1.5 eV. Within 1.5 eV of the Fermi level it is lowest (0.023) at +1.05 eV."]}, "run_times": {"this_property": ["Our DFT code, r²SCAN single point with density of states, 2 runs (10 atoms, 256 k-points, 1,176-point k-mesh for the density of states): 35 to 36 s each on 16 vCPUs (AMD EPYC).", "Of these, the runs added for the analysis of the shells (methods run: r²SCAN) used 9.3 vCPU-minutes.", "Of these, the runs added for the analysis of the Fermi level (methods run: r²SCAN) used 9.6 vCPU-minutes.", "A calculation may also rest on runs that weren't added for it."]}}